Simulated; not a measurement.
{"formula": "Na6MgS4", "space_group": "P6_3mc", "property": "point defect", "of": {"defect": "interstitial S"}, "method": {"name": "HSE06 supercell at one k-point, with the atoms held where r²SCAN left them after a search in PBEsol, and corrected for its size", "program": "VASP 6.6.1, with our DFT code for the band gap and the permittivities, and pydefect 0.10.1 for the correction"}, "notes": ["Each charge's spin was chosen at a k-point that splits degenerate levels, and in PBEsol unless another came close there, so a higher one may be the true one. Only its likeliest places were calculated, so a lower one may have been missed. Only the nearest neighbours are listed, so longer bonds may be left out.", "The remaining notes are on the crystal's structure and ground state.", "The gap in r²SCAN is typically 20 to 30% too narrow, by our tests."], "caution": "Some of these results are doubtful; see the notes after them.", "values": {"host_band_gap_eV": 3.56, "stable_charges": [2, 1, 0, -2], "further_charges_may_be_stable": true, "transition_levels": [{"charges": "+2/+1", "above_valence_band_eV": 0.46, "below_conduction_band_eV": 3.1}, {"charges": "+1/0", "above_valence_band_eV": 0.47, "below_conduction_band_eV": 3.09}, {"charges": "0/-2", "above_valence_band_eV": 2.62, "below_conduction_band_eV": 0.94}]}, "structure": {"cell": {"a": 9.001, "c": 6.933}, "sites": [["Na", "6c", 0.146, 0.854, 0], ["Na", "6c", 0.467, 0.533, 0.3301], ["Mg", "2b", "1/3", "2/3", 0.713], ["S", "2b", "1/3", "2/3", 0.0632], ["S", "6c", 0.1856, 0.8144, 0.6041]], "relaxed_in": "r²SCAN", "starting_structure": "a guess, made by putting other elements into another crystal's structure, and relaxing or resizing it with learned potentials"}, "ground_state": {"method": "r²SCAN", "program": "our DFT code", "energy_above_hull_meV_per_atom": 0, "magnetic_order": "none"}, "notes_on_the_results": {"notes": ["Charges from +2 to −2 were calculated, in a supercell of 66 atoms whose images lie 11.4 Å apart. There, at one mean-value k-point, away from Γ, VASP relaxed 18 defect structures with PBEsol, and then, with r²SCAN, the best at each charge that the defect held. A relaxation stops, often at its first step in the second functional, once it is predicted to gain under 4 meV more in the first or 8 meV in the second, and that gain is counted. One that runs out of steps may have up to 50 meV left. The size correction (after Kumagai and Oba) uses a static permittivity of 7.9.", "VASP then ran HSE06 on five of the defect's structures and on the perfect cell, with the atoms held. Those are the states that were stable in r²SCAN or might become so, and the hybrid hasn't tested any other charge. The valence-band top is the perfect cell's highest level, moved by r²SCAN's step from its k-point to the true top, and the gap of 3.6 eV is HSE06's by our DFT code.", "As the Fermi level rises through the gap, the defect's charge goes from +2 to +1, then 0, then −2. (+2/+1) lies 0.46 eV above the valence-band top and 3.10 eV below the conduction-band bottom. (+1/0) lies 0.47 eV above the valence-band top and 3.09 eV below the conduction-band bottom. (0/−2) lies 2.62 eV above the valence-band top and 0.94 eV below the conduction-band bottom. It takes more than one electron at once, but there the charge −1 lies 0.06 eV higher, so near that a negative U isn't shown.", "Counting from the valence-band top, the study from r²SCAN's energies, in the same gap, has (+2/+1) at 0.25 eV; (+1/0) at 0.58 eV; (0/−1) at 2.52 eV; (−1/−2) at 2.57 eV.", "At a charge of −2, it has 6 Na at 2.58 to 2.67 Å. At a charge of 0, it has 1 S at 2.10 Å, and one Na atom has moved 0.9 Å away from it. At a charge of +1, with one unpaired electron and 73% of the atoms' spin on two S, it has 1 S at 2.03 Å, and one Na atom has moved 1.1 Å away from it. At a charge of +2, it has 2 S at 2.11 Å, and 3 Na atoms have moved 0.9 to 1.0 Å away from it.", "The charge +1 is stable by only 0.01 eV, which is within this method's error, so it may not be stable at all. In the study in r²SCAN, the last hole at a charge of +2 is bound hardly more deeply, if at all, than one that traps itself in the perfect crystal, which gains 0.40 eV with its self-interaction avoided. So it may belong or pass to the host, and that charge may not be stable. HSE06 often makes so wide a gap too narrow, by a few tenths of an eV or, in the widest, by over 2 eV, so levels may lie further from one edge or both than is given, and one just inside the true gap may be missed."], "on_the_method": {"known_error": "This sort of defect wasn't checked systematically, but donors' levels deeper than 0.1 eV were 0.3 eV from measured ones on average, and anion vacancies' 0.5 eV."}}, "run_times": {"this_property": ["Our DFT code, r²SCAN single point (22 atoms, 36 k-points): 21 s on 4 vCPUs (Intel Xeon).", "Our DFT code, HSE06 single point (22 atoms, 12 k-points): 41 s on 16 vCPUs (Intel Xeon).", "Our DFT code, r²SCAN single point with band energies (22 atoms, 80 k-points, bands at 4 k-points): 26 s on 4 vCPUs (Intel Xeon).", "Our DFT code, r²SCAN DFPT Γ-point phonons, permittivity and Born charges with their ground state (22 atoms, 36 k-points, further k-points of its own for the field's response): 86 s on 16 vCPUs (Intel Xeon).", "pydefect, finite-size charge corrections, 21 runs: 2 to 3 s each on 4 vCPUs, summing to 50 s.", "Its runs, timed or not, include those on the perfect crystal, and the semilocal search for the defect's structures."]}}